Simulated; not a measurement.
{"material": "amorphous Si₇₅H₂₀C₅ at 2.280 g/cm³", "family": "covalent amorphous films", "design": {"base": "Si", "second": "C", "second_percent": 5, "third": "H", "third_percent": 20, "fourth": null, "fourth_percent": 0, "packing": 101}, "nominal_atomic_percent": {"C": 5.0, "H": 20.0, "Si": 75.0}, "method": "One cell of this glass, which learned potentials quenched from the melt and DFT then relaxed. One cell's values scatter about the glass's. Springs hindered gas molecules from forming while it was hot, and where there is Si they also hinder any O from bonding to C or H. The density is an input. So fast a quench leaves far more dangling bonds than a real film has, and the composition may really crystallise or unmix. VASP then calculated the cells in r²SCAN+rVV10 at one k-point, without spin. A cell counts as relaxed if no force is over 0.15 eV/Å. A learned potential proposes how the ions follow a strain or a field, and directions in which it slides are pinned. That can leave one cell's modulus a fifth too high. The moduli are Voigt's averages, an upper bound. Neighbours are counted within 0.4 Å of the sum of their covalent radii but not across four-membered rings, and their means are over the atoms other than hydrogen. The mean bond length averages each kind of bond's median, and leaves out bonds to hydrogen. The formation energy is from the elements' crystals and molecules, whose runs had their own cutoff and k-meshes, with no correction. The electrons' responses are plain r²SCAN's. The spectrum is of independent electrons on a finer mesh, with the empty bands raised by HSE06's shift. The index is at 633 nm, from ε∞ in a finite field, with that spectrum's dispersion. A defect's absorption can pull a cell's index below √ε∞.", "check_against_measurements": {"summary": "Against measurements on deposited films, at their measured densities, this method's mean error, and its root-mean-square error in a change, were: Young's modulus 15% high and 31% (9 cases, and 4 with no value); index 31% high and 76% (10 cases, and 7 with no value); dielectric constant κ 4% low and 23% (13 cases, and 1 with no value). Over amorphous materials of all sorts, they were 1% high and 2% for 50 bond lengths, and 1% high and 13% for 53 coordination numbers. The index did no better than predicting no change. No formation energy or thermal conductivity was compared.", "properties": {"Young's modulus": {"bar": "missed, with an error in a change of 31%, against a bar of 22% and 143% for predicting no change", "least_change_taken_as_resolved": "37%"}, "dielectric constant κ": {"bar": "missed, with an error in a change of 23%, against a bar of 15% and 40% for predicting no change", "least_change_taken_as_resolved": "27%"}, "mean bond length": {"bar": "missed, with an error in a change of 2.7% among films, against a bar of 2% and 22% for predicting no change", "least_change_taken_as_resolved": "4%"}, "mean coordination number": {"bar": "missed, with an error in a change of 13% (15% among films), against a bar of 10% and 69% for predicting no change", "least_change_taken_as_resolved": "17%"}}, "failed": {"refractive index": "an error in a change of 76%, against a bar of 3.5% and 18% for predicting no change"}}, "caution": "Some of these results are doubtful; see the notes after them.", "atoms_in_the_cell": {"C": 6, "H": 24, "Si": 90}, "density_g_per_cm3": 2.28, "youngs_modulus_gpa": 107.764, "mean_coordination": 4.0, "mean_bond_length_angstrom": 2.304, "formation_energy_ev_per_atom": 0.206, "pressure_gpa": 3.764, "bulk_modulus_gpa": 78.85, "shear_modulus_gpa": 42.353, "hse06_gap_between_levels_at_gamma_ev": 0.412, "failures": ["It gave no response to a field. Its gap in r²SCAN is under 0.25 eV, which is too narrow for a finite field."], "structure_from_the_learned_potential": {"cubic_cell_side_angstrom": 12.41, "positions_angstrom": {"C": [[0.678, 6.935, 5.259], [0.394, 3.804, 6.541], [11.789, 12.361, 9.987], [0.215, 4.607, 10.509], [12.046, 0.971, 7.544], [11.847, 4.921, 2.851]], "H": [[0.947, 7.176, 4.235], [11.601, 9.128, 4.081], [0.015, 4.059, 5.558], [0.753, 9.527, 2.364], [1.832, 7.948, 7.395], [4.553, 7.968, 6.573], [3.655, 7.567, 3.867], [11.902, 4.183, 2.052], [3.227, 5.711, 7.034], [0.334, 5.919, 8.1], [10.723, 5.282, 6.422], [0.14, 4.726, 11.592], [2.74, 8.457, 5.425], [1.23, 4.462, 6.763], [11.09, 4.604, 3.564], [1.532, 6.508, 5.774], [12.019, 4.015, 7.266], [0.752, 5.478, 10.147], [10.83, 2.695, 5.599], [0.393, 7.851, 5.764], [12.261, 6.235, 5.283], [0.399, 4.919, 3.355], [1.703, 3.87, 4.142], [11.613, 4.586, 10.112]], "Si": [[9.504, 7.949, 5.957], [12.301, 12.062, 11.738], [9.431, 2.376, 9.079], [6.502, 10.588, 0.424], [6.783, 0.428, 0.633], [5.532, 12.027, 4.467], [3.923, 8.094, 11.517], [9.406, 5.818, 6.843], [2.524, 12.045, 2.005], [12.162, 10.479, 6.878], [3.769, 1.536, 1.326], [5.247, 3.486, 11.274], [1.751, 8.64, 12.2], [10.435, 2.381, 0.579], [11.87, 6.88, 8.805], [2.753, 12.175, 8.839], [5.901, 7.39, 6.837], [5.012, 5.627, 1.597], [11.538, 6.612, 2.115], [12.375, 10.234, 3.411], [10.196, 11.614, 9.334], [8.472, 0.53, 10.1], [4.45, 2.712, 3.317], [3.58, 6.663, 9.744], [6.559, 4.386, 9.551], [1.41, 6.956, 1.381], [5.977, 10.858, 8.209], [10.115, 7.695, 3.703], [6.399, 6.222, 3.435], [1.877, 10.994, 12.406], [1.176, 1.439, 2.85], [7.905, 4.281, 6.052], [8.813, 11.557, 3.638], [7.023, 0.512, 2.915], [2.647, 5.043, 0.623], [11.673, 1.692, 9.227], [8.558, 3.784, 3.923], [8.659, 9.323, 2.911], [6.009, 5.483, 5.586], [6.62, 8.912, 9.404], [0.476, 11.932, 8.534], [3.187, 6.525, 2.904], [6.209, 0.421, 9.564], [10.819, 11.697, 2.539], [3.926, 4.733, 6.146], [11.275, 1.523, 2.646], [4.115, 1.321, 5.165], [0.462, 8.515, 10.17], [10.335, 11.221, 0.353], [8.012, 7.591, 12.267], [1.157, 11.08, 5.17], [3.926, 10.695, 3.394], [10.663, 12.2, 7.077], [8.665, 5.92, 3.064], [5.628, 7.573, 0.58], [6.663, 8.494, 3.683], [3.706, 10.348, 7.703], [6.57, 3.903, 0.787], [8.906, 4.125, 0.1], [7.365, 8.918, 5.86], [8.621, 9.651, 0.631], [5.037, 1.143, 11.634], [4.286, 2.668, 7.079], [1.1, 2.975, 10.176], [2.505, 2.038, 8.386], [9.512, 6.168, 0.909], [6.216, 2.393, 8.269], [1.825, 0.909, 4.989], [3.082, 9.891, 5.437], [3.152, 4.5, 10.847], [3.621, 11.728, 10.96], [8.788, 4.277, 10.191], [5.333, 9.417, 2.062], [6.736, 2.83, 2.867], [6.997, 11.21, 6.131], [3.05, 4.479, 4.033], [1.893, 2.886, 1.181], [0.274, 1.967, 12.169], [5.202, 9.947, 10.999], [9.642, 6.146, 9.137], [0.872, 2.023, 6.735], [10.031, 2.115, 4.493], [8.708, 8.071, 10.096], [8.175, 2.248, 7.096], [2.381, 8.472, 8.669], [11.035, 8.632, 7.553], [5.772, 6.656, 9.016], [10.595, 9.4, 9.74], [9.001, 0.656, 12.33], [8.857, 0.351, 5.738]]}}, "structure_relaxed_by_dft": {"cubic_cell_side_angstrom": 12.41, "positions_angstrom": {"C": [[0.727, 6.918, 5.171], [0.383, 3.809, 6.497], [11.733, 12.325, 9.97], [0.135, 4.564, 10.51], [12.008, 0.954, 7.521], [11.854, 4.892, 2.865]], "H": [[1.013, 7.122, 4.137], [11.605, 9.172, 4.123], [12.39, 4.044, 5.514], [0.744, 9.527, 2.367], [1.797, 7.941, 7.352], [4.558, 8.001, 6.662], [3.71, 7.472, 3.34], [11.862, 4.169, 2.044], [3.19, 5.742, 7.023], [0.387, 5.869, 8.13], [10.729, 5.301, 6.395], [0.011, 4.645, 11.599], [2.834, 8.367, 5.319], [1.241, 4.459, 6.683], [11.124, 4.565, 3.607], [1.565, 6.467, 5.7], [12.03, 4.05, 7.243], [0.714, 5.431, 10.201], [10.81, 2.65, 5.66], [0.476, 7.862, 5.65], [12.279, 6.25, 5.207], [0.432, 4.884, 3.325], [1.727, 3.83, 4.153], [11.547, 4.587, 10.064]], "Si": [[9.485, 7.963, 5.986], [12.248, 12.024, 11.715], [9.403, 2.37, 9.139], [6.522, 10.646, 0.41], [6.77, 0.485, 0.657], [5.508, 12.017, 4.467], [3.964, 8.102, 11.555], [9.408, 5.818, 6.845], [2.494, 12.041, 1.999], [12.17, 10.453, 6.879], [3.761, 1.53, 1.37], [5.23, 3.545, 11.339], [1.772, 8.638, 12.191], [10.443, 2.372, 0.578], [11.908, 6.857, 8.785], [2.713, 12.166, 8.82], [5.929, 7.455, 6.88], [5.378, 5.649, 1.684], [11.492, 6.601, 2.17], [12.404, 10.252, 3.435], [10.135, 11.57, 9.31], [8.453, 0.497, 10.131], [4.483, 2.672, 3.372], [3.624, 6.762, 9.724], [6.569, 4.458, 9.627], [1.262, 6.963, 1.313], [5.956, 10.888, 8.242], [10.134, 7.731, 3.752], [6.5, 6.3, 3.557], [1.849, 10.993, 12.399], [1.15, 1.412, 2.871], [7.885, 4.277, 6.122], [8.824, 11.527, 3.666], [7.035, 0.49, 2.939], [2.236, 5.039, 0.452], [11.609, 1.666, 9.202], [8.563, 3.817, 3.986], [8.651, 9.319, 2.91], [6.023, 5.523, 5.658], [6.654, 8.969, 9.454], [0.437, 11.92, 8.518], [3.237, 6.255, 2.593], [6.195, 0.47, 9.563], [10.836, 11.72, 2.598], [3.919, 4.775, 6.148], [11.244, 1.56, 2.673], [4.114, 1.303, 5.234], [0.483, 8.518, 10.156], [10.342, 11.231, 0.411], [8.037, 7.636, 12.265], [1.213, 11.041, 5.207], [3.917, 10.688, 3.356], [10.639, 12.148, 7.061], [8.727, 5.95, 3.144], [5.696, 7.596, 0.588], [6.666, 8.562, 3.734], [3.7, 10.348, 7.668], [6.631, 3.828, 0.823], [8.947, 4.147, 0.126], [7.373, 8.997, 5.893], [8.63, 9.687, 0.648], [5.0, 1.177, 11.634], [4.254, 2.711, 7.13], [0.962, 2.905, 10.134], [2.458, 2.049, 8.42], [9.475, 6.197, 0.958], [6.208, 2.476, 8.292], [1.83, 0.893, 5.019], [3.135, 9.815, 5.39], [3.212, 4.664, 10.875], [3.593, 11.738, 10.944], [8.811, 4.302, 10.222], [5.396, 9.464, 2.065], [6.77, 2.802, 2.931], [6.983, 11.284, 6.156], [3.079, 4.427, 4.024], [1.866, 2.841, 1.161], [0.254, 1.909, 12.152], [5.19, 9.99, 11.028], [9.669, 6.147, 9.129], [0.842, 2.023, 6.739], [10.009, 2.121, 4.527], [8.728, 8.069, 10.087], [8.18, 2.25, 7.164], [2.36, 8.483, 8.615], [11.068, 8.592, 7.53], [5.829, 6.711, 9.06], [10.622, 9.376, 9.72], [8.998, 0.657, 12.361], [8.839, 0.363, 5.757]]}}, "notes_on_the_results": {"known_limit": "A later test found that the cells of amorphous Si₇₅H₂₀C₅ at 2.280 g/cm³ (a packing of 101) have partly unmixed. On average, Si is 94% of the atoms in a cell's richer half and 59% in the other, where a random mix would give about 82% and 68%. The means over the cells may therefore depend on their size, and needn't be a uniform film's. "}, "run_times": ["melt and quenches on learned NEPs in LAMMPS, and an anneal on PET-MAD-S 1.6, 6 runs (119 to 120 atoms): 3,176 to 5,614 s each on 4 vCPUs (AMD EPYC, Intel Xeon).", "r²SCAN+rVV10 relaxation in VASP, 6 runs (119 to 120 atoms): 429 to 1,180 s each on 16 vCPUs (AMD EPYC, Intel Xeon).", "r²SCAN response to a field in VASP, with no result, 3 runs: 106 to 3,780 s each on 16 vCPUs (AMD EPYC, Intel Xeon).", "r²SCAN+rVV10 elastic constants in VASP, 6 runs (119 to 120 atoms): 834 to 2,376 s each on 16 vCPUs (AMD EPYC).", "HSE06 levels in VASP, 4 runs (119 to 120 atoms): 123 to 148 s each on 16 vCPUs (AMD EPYC, Intel Xeon).", "r²SCAN optical spectrum in VASP, 4 runs (119 to 120 atoms): 680 to 1,256 s each on 16 vCPUs (AMD EPYC, Intel Xeon).", "r²SCAN response to a field in VASP (120 atoms): 1,167 s on 16 vCPUs (Intel Xeon).", "r²SCAN+rVV10 force constants in VASP (120 atoms): 978 s on 16 vCPUs (AMD EPYC)."]}